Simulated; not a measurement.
{"formula": "Zr2AgN", "space_group": "Cmcm", "property": "optical response and colour of a metal", "method": {"name": "r²SCAN", "program": "dft", "known_error": "In our tests on 21 metals, its reflectance near 633 nm missed the measured one by 4 percentage points in the median, but by 19 to 28 in copper, TiN and AuAl₂, and in an earlier test by 38 in VN."}, "notes": ["The spectrum is that of independent particles, without local fields or spin–orbit coupling. The free electrons' damping isn't calculated, but taken as 0.1 eV. The transitions between bands are smeared by 0.1 eV, and their lifetimes, which would smooth peaks and dips, are left out.", "A reflectance is a flat surface's at normal incidence, and the colour is that of its mirror reflection in daylight. They and ε are means over polarisations. The film is free-standing and has that mean ε, and the sunlight is AM1.5G. The sphere is far smaller than the wavelength, and a value for a range is a mean over photon energy.", "r²SCAN puts the filled d bands of Ag too high, so any transitions from them begin too low, in a true metal by some tenths of an eV.", "The lowest plasmon is taken as the first energy at which ε₁ rises through zero with an ε₂ under 2, or under 5 if that zero is sharp. The strongest peak of energy loss can lie far higher. Over 8 eV ε₁ often grazes zero, so the plasmon can be many eV wide, and another zero could have counted. Its energy hasn't been tested against measurement."], "values": {"unscreened_plasma_energy_of_free_electrons_eV": 3.1, "least_unscreened_plasma_energy_over_polarisations_eV": 2.49, "polarisation_of_plasmon_and_onset": "along c", "lowest_plasmon_eV": 14.14, "interband_onset_eV": null, "reflectance_percent": {"450 nm": 46, "550 nm": 53, "633 nm": 56, "650 nm": 57}, "permittivity_at_633_nm": {"ε1": -2.9, "ε2": 18}, "interband_ε2": {"0.5 eV": 48, "0.75 eV": 39, "1 eV": 36, "1.25 eV": 36, "1.5 eV": 29, "2 eV": 17, "3 eV": 11, "5 eV": 8.1}, "plasmonic_quality_−ε1/ε2_at_633_nm": 0.17, "colour_CIELAB": {"L*": 78, "a*": 2, "b*": 7, "C*": 7}, "sunlight_absorbed_by_an_opaque_piece_percent": 43, "daylight_through_a_10_nm_film_percent": 28, "width_of_hyperbolic_range_eV": 0.0, "absorption_of_a_small_sphere_in_water_um2_per_um3": {"400 to 700 nm": 19, "700 to 1350 nm": 4.7}, "mean_interband_ε2_from_800_to_2500_nm": 37}, "structure": {"cell": {"a": 3.257, "b": 17.416, "c": 4.578}, "sites": [["Zr", "4c", 0, 0.1095, 0.25], ["Zr", "4c", 0, 0.2876, 0.25], ["Ag", "4c", 0, 0.4564, 0.25], ["N", "4c", 0, 0.6975, 0.25]], "relaxed_in": "r²SCAN", "starting_structure": "a calculated one from the Alexandria database"}, "ground_state": {"method": "r²SCAN", "program": "dft", "energy_above_hull_meV_per_atom": 0, "magnetic_order": "none"}, "notes_on_the_results": {"notes": ["The free electrons' plasma energy is 3.10 eV (3.3 along a, 2.5 along b and 3.4 along c). The plasmon is given for light polarised along c, where the crystal conducts best. That polarisation's ε₁ first rises through zero at 0.90 eV, but with an ε₂ of 30 that is too damped to count as a plasmon. The lowest zero that is sharp, or has little loss, is the plasmon at 14.14 eV.", "Up to 8 eV, the mean ε₂ of the transitions between bands has a local peak of 8.5 at 4.9 eV. For light polarised along c, the ε₂ of the transitions between bands is already over 1 at 0.3 eV, the lowest energy that is looked at, so no onset is given. A clear window, in which it stays under 1 just above the plasmon, is looked for only where the plasmon lies under 5 eV.", "At 633 nm, by axis, ε is −4.4 + 18i along a, 3.1 + 20i along b and −7.4 + 15i along c. Depending on the polarisation, it reflects 57% along a, 51% along b and 61% along c, a contrast of 9 points by the unrounded values.", "Between 0.5 and 5 eV, a small sphere of it in water absorbs with its most prominent peak at 4.04 eV, where its cross-section for each volume is 55 μm² per μm³ and ε is −1.1 + 5.9i for the polarisation that absorbs most. The sphere's plasmon needs ε₁ near −3.5 and a small ε₂.", "From 2.40 eV to 3.51 eV, ε₁ is negative for one polarisation and positive for another, and that is the widest of several such stretches. But to count as hyperbolic it has to be larger in size than ε₂ in both, and no such range is 0.05 eV wide. Within that stretch it comes nearest at 3.00 eV, where ε is −3.1 + 13i along a, −2.4 + 10i along b and 2.3 + 9.4i along c."]}, "run_times": {"this_property": ["r²SCAN single point with independent-particle optics (8 atoms, 450 k-points, 225-point k-mesh for the optics, 110 bands, k·p interpolation between the k-points): 54 s on 4 vCPUs (AMD EPYC)."]}}